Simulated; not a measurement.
{"formula": "La2AuAlTe5", "space_group": "Cmc2_1", "property": "relaxed structure and formation energy", "method": {"name": "r²SCAN+rVV10", "program": "dft"}, "notes": ["A learned potential took the relaxation's first steps, and DFT finished it. No distortion of lower symmetry was looked for, except any that an order of spins or orbitals brings, so the crystal may be unstable against one.", "The values with spin–orbit coupling rest on a further run, with no atom moved. All the others leave it out.", "The hull is built from a list of measured and predicted phases of these elements, in the same method. Most of those were relaxed by a learned potential and then loosely by DFT, which in a few left the potential's cell as it was.", "In our tests the cohesive energies of 22 transition metals missed by 0.4 eV per atom on average, and a compound carries its elements' errors in proportion.", "A label such as La1 counts that element's sites, in the structure's order.", "Our list of phases has no other structure of this formula, so none was compared.", "Without spin–orbit coupling, a narrow gap in r²SCAN+rVV10 of a compound of Sb, Te, Hg or Tl can be too wide as well as too narrow.", "With spin–orbit coupling a gap in r²SCAN+rVV10 is usually too narrow, so it needn't be nearer the real one than the gap without."], "caution": "Some of these results are doubtful; see the notes after them.", "values": {"formation_energy_eV_per_atom": -1.169, "energy_above_hull_meV_per_atom": 59, "cohesive_energy_eV_per_atom": 4.34, "band_gap_eV": 0.66, "gap_is_direct": false, "least_direct_gap_eV": 0.67, "density_g_per_cm3": 6.88, "volume_Å3_per_atom": 30.56, "magnetic_order": "none", "formation_energy_with_spin_orbit_eV_per_atom": -1.162, "band_gap_with_spin_orbit_eV": 0.52, "least_direct_gap_with_spin_orbit_eV": 0.52, "dimensions_of_bonding": 3, "is_polar": true, "nearest_neighbours_Å": {"Al–Te": 2.66, "Au–Te": 2.66, "La–Te": 3.26}, "neighbours": {"La1": "7 Te (2 at 3.29, 2 at 3.37 and 3 at 3.39 Å) and 2 Au at 3.38 Å [1 more Te at 3.92 Å]", "La2": "8 Te at 3.26 to 3.55 Å and 1 Au at 3.51 Å", "Au": "4 Te (1 at 2.66, 2 at 2.67 and 1 at 2.93 Å) and 3 La (2 at 3.38 and 1 at 3.51 Å) [AuTe₄, with angles of 94, 111, 113 and 119°]", "Al": "5 Te at 2.66 to 2.83 Å [AlTe₅ trigonal bipyramid]", "Te1": "2 Al at 2.70 Å (111° apart) and 2 La at 3.39 and 3.43 Å", "Te2": "1 Al at 2.66 Å, 1 Au at 2.93 Å (Al–Te–Au 145°) and 3 La (2 at 3.39 and 1 at 3.55 Å)", "Te3": "2 Au at 2.67 Å, 1 Al at 2.83 Å and 2 La at 3.26 Å", "Te4": "1 Au at 2.66 Å and 4 La (2 at 3.29 and 2 at 3.31 Å)", "Te5": "1 Al at 2.75 Å and 4 La at 3.37 Å"}, "lowest_mixture_of_other_formulas": [{"formula": "LaTe2", "space_group": "P4bm", "share_of_atoms": 0.667, "formation_energy_eV_per_atom": -1.642, "structure_is_from": "the Materials Project"}, {"formula": "Al2Te3", "space_group": "P2_1/c", "share_of_atoms": 0.185, "formation_energy_eV_per_atom": -0.526, "structure_is_from": "the Materials Project"}, {"formula": "Au8Al3", "space_group": "R-3c", "share_of_atoms": 0.136, "formation_energy_eV_per_atom": -0.266, "structure_is_from": "the Materials Project"}, {"formula": "Au", "share_of_atoms": 0.012}], "energy_above_that_mixture_meV_per_atom": 59}, "structure": {"cell": {"a": 4.456, "b": 19.404, "c": 12.723}, "sites": [["La", "4a", 0, 0.1165, 0], ["La", "4a", 0, 0.1221, 0.3806], ["Au", "4a", 0, 0.2587, 0.5611], ["Al", "4a", 0, 0.4108, 0.2121], ["Te", "4a", 0, 0.0397, 0.6193], ["Te", "4a", 0, 0.3031, 0.341], ["Te", "4a", 0, 0.3165, 0.0425], ["Te", "4a", 0, 0.3671, 0.689], ["Te", "4a", 0, 0.492, 0.3893]], "relaxed_in": "r²SCAN+rVV10", "before_relaxation": {"source": "a calculated one from the Alexandria database", "space_group": "Cmc2_1", "cell": {"a": 4.477, "b": 19.586, "c": 12.841}, "sites": [["La", "4a", 0, 0.115, 0], ["La", "4a", 0, 0.1241, 0.3806], ["Au", "4a", 0, 0.2608, 0.5598], ["Al", "4a", 0, 0.4127, 0.212], ["Te", "4a", 0, 0.0403, 0.615], ["Te", "4a", 0, 0.3056, 0.3419], ["Te", "4a", 0, 0.3167, 0.043], ["Te", "4a", 0, 0.3693, 0.6888], ["Te", "4a", 0, 0.4938, 0.3888]]}}, "notes_on_the_results": {"notes": ["With a gap as narrow as this crystal's, r²SCAN+rVV10 can put the wrong valley lowest, as it does in Ge.", "Through its 7 Te, La1 shares faces with 3 La, edges with 1 La, 2 Au and 2 Al, and corners with 6 La and 2 Al. Through its 8 Te, La2 shares faces with 3 La and 1 Au, edges with 1 La and 2 Al, and corners with 6 La, 4 Au and 3 Al. Through its 4 Te, Au shares a face with 1 La, edges with 2 La, and corners with 4 La, 2 Au (Au–Te–Au 113°) and 3 Al. Through its 5 Te, Al shares edges with 4 La, and corners with 5 La, 3 Au and 2 Al (Al–Te–Al 111°).", "The formation energy is relative to double hcp La, fcc Au, fcc Al and trigonal Te.", "No moments survive from a start with parallel spins.", "The band gap is indirect, from a point near k = (0.07, 0, 0) to Γ. At their nearest, the two edges' k-points lie 0.09 Å⁻¹ apart. The least direct gap lies at Γ. Here k is in the reciprocal axes of the conventional cell.", "Spin–orbit coupling changes the gap by at most a third, and on average narrows the direct gaps by under a third of the least one, so the bands are taken not to be inverted by it."], "on_the_method": {"known_error": "On compounds with a large volume per atom in our tests, it missed measured formation enthalpies by 0.06 eV per atom and volumes by 1.7% on average. Its competing phases and elements may have used any of our builds. Put on one zero, their energies agreed within 0.13 meV per atom in nine of ten, but about one magnetic run in fifty ended in another state."}}, "run_times": {"relaxation_and_ground_state": ["The learned potential PET-MAD, first guess at the structure, which DFT may not use (18 atoms): 15 s on 4 vCPUs (AMD EPYC).", "r²SCAN+rVV10 single point, 2 runs (18 atoms): 25 s (24 k-points) and 46 s (20 k-points, spin-polarised) on 4 vCPUs (AMD EPYC).", "r²SCAN+rVV10 single point (18 atoms, 80 k-points): 17 s on 16 vCPUs (AMD EPYC).", "r²SCAN+rVV10 relaxation (18 atoms, 40 k-points, 7 steps): 31 s on 16 vCPUs (AMD EPYC).", "r²SCAN+rVV10 single point with band energies, 2 runs (18 atoms, 80 k-points): 21 s (bands at 11 k-points) and 39 s (bands at 69 k-points) on 16 vCPUs (AMD EPYC).", "r²SCAN+rVV10+SOC single point with band energies, 2 runs (18 atoms, 24 k-points): 47 s (with a search for the band edges over many further k-points) and 76 s (bands at 13 k-points) on 16 vCPUs.", "Together these used 67 vCPU-minutes."]}}